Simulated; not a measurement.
{"formula": "C8H8Br2", "space_group": "P2_1/c", "property": "lattice thermal conductivity", "of": {"temperature_K": 300}, "method": {"name": "the phonons' Boltzmann equation with three-phonon, four-phonon and isotope scattering, and wave-like tunnelling between branches, on forces from r²SCAN+rVV10", "program": "The DFT code, phono3py 4.13 and FourPhonon 1.3, with our own scripts for the force constants", "known_error": "In our tests near 300 K, some in PBEsol, crystals that were too anharmonic for this method or had imaginary modes came out at 0.3 to 4 times the measured value."}, "notes": ["Wavevectors q are in the reciprocal axes of the conventional cell.", "The remaining notes are on the crystal's structure and ground state.", "In a crystal of molecules, the gap in r²SCAN+rVV10 was typically 35 to 45% narrower than by G₀W₀ in our tests."], "caution": "Some of these results are doubtful; see the notes after them.", "structure": {"cell": {"a": 6.159, "b": 10.403, "c": 8.18, "beta": 130.09}, "sites": [["C", "4e", 0.0689, 0.0953, 0.1409], ["C", "4e", 0.2132, 0.5616, 0.518], ["C", "4e", 0.2907, 0.0355, 0.1647], ["C", "4e", 0.4049, 0.5724, 0.1666], ["H", "4e", 0.2671, 0.5085, 0.1693], ["H", "4e", 0.3778, 0.6117, 0.5307], ["H", "4e", 0.3414, 0.5692, 0.0074], ["H", "4e", 0.3678, 0.671, 0.1901], ["Br", "4e", 0.1494, 0.2303, 0.33]], "relaxed_in": "r²SCAN+rVV10", "starting_structure": "a measured one from the Crystallography Open Database"}, "values": {"conductivity_W_per_m_K": null}, "ground_state": {"method": "r²SCAN+rVV10", "program": "dft", "energy_above_hull_meV_per_atom": 111, "magnetic_order": "none"}, "notes_on_the_results": {"notes": ["The conductivity isn't settled, since the calculation gives its phonons a mean width of 30.1% of their frequencies, counting none as over 100%, which is too wide for the method, whose limit is 8%. That width may be the method's error, since the crystal has stiff bonds, with phonons up to 3173 cm⁻¹, and where such bonds swing, as in a molecular ion, this method can overstate four-phonon scattering. Without four-phonon scattering, whose calculated rates are unsure once they are so high, the mean width would be 2.4%. The fitted force constants give no imaginary phonon.", "Much of the heat would pass by tunnelling between modes, which this method overestimates in a crystal of weakly bound layers, chains or molecules. The solution itself came to 2.10 W/(m K), as a mean over directions. That and the figures below may be far off, and count as no values. In our tests, crystals that were too anharmonic mostly came out at 0.4 to 0.9 times their measured conductivities, but CuI at 4 times. The force constants were fitted to the forces in 70 randomly displaced supercells, with Born charges found by perturbation theory with r²SCAN.", "By direction, the solution came to 2.16 W/(m K) along a, 2.36 along b and 2.32 along c, and its principal values are 1.52, 2.36 and 2.41. The lowest lies 18° from the normal to b and c. The lowest isn't settled, since much of it is tunnelling between modes, which this method overestimates across weakly bound layers or chains. The middle principal value, 2.36, may be too high, since 84% of it is tunnelling between modes, which this method overestimates across weakly bound chains or molecules.", "The heat capacity is 1.50 MJ/(m³ K). In displacements as large as classical thermal motion's, the cubic forces are 13% of the harmonic ones. The strongest bonds set that figure, which says little of a loosely held atom. Over all the modes, most of which carry little heat, the phonons' widths are on average 30.1% of their frequencies, and would be 2.4% without four-phonon scattering. Four-phonon collisions make 41% of the scattering of those that carry the heat.", "Half of the heat is carried by phonons below 28 cm⁻¹, and nine tenths below 53, in a spectrum that reaches 3173 and whose widest gap runs from 1612 to 3018. Half is carried by free paths of over 12 nm, in modes that hold 0.71% of the heat capacity. Half is carried by phonons that are faster than 1.7 km/s, and half by those that live longer than 7.5 ps. These medians follow whichever modes still carry the heat, so more scattering can raise them.", "By frequency, 24% of the heat is carried below 20 cm⁻¹, and from there, in steps of 10 cm⁻¹, the shares are 33, 17, 14, 7 and 3%, with 3% above 70. By branch, counted from the lowest at each wavevector, the first 6 carry 22, 27, 27, 5, 4 and 3%, and the other 102 together 11%.", "These are the 8 modes with the largest shares of the heat on this mesh of 175 wavevectors, each with its number of equivalent wavevectors, its frequency, speed and lifetime, and their joint share: branch 3 at q = (1/7, 0, −1/5), ×2, 24 cm⁻¹, 2.6 km/s, 15 ps, 6.6%; branch 3 at q = (0, 0, 1/5), ×2, 29 cm⁻¹, 2.3 km/s, 15 ps, 5.2%; branch 3 at q = (0, 1/5, 0), ×2, 18 cm⁻¹, 2.7 km/s, 18 ps, 5.2%; branch 2 at q = (0, 1/5, 0), ×2, 17 cm⁻¹, 2.5 km/s, 13 ps, 3.5%; branch 2 at q = (1/7, 1/5, 0), ×4, 24 cm⁻¹, 1.8 km/s, 8.4 ps, 3.0%; branch 2 at q = (0, 0, 1/5), ×2, 28 cm⁻¹, 2.4 km/s, 7.8 ps, 2.9%; branch 1 at q = (0, 1/5, 1/5), ×4, 18 cm⁻¹, 2.3 km/s, 5.1 ps, 2.8%; branch 3 at q = (1/7, 1/5, −1/5), ×4, 33 cm⁻¹, 2.2 km/s, 5.7 ps, 2.7%. The modes nearest Γ also stand for the longer waves that the mesh misses, so their shares, and those of the lowest frequencies, depend on the mesh. The four-phonon rates are sampled at random, so the lifetime and share of a mode that is scattered mostly that way can be far off.", "It would be 27% higher without four-phonon scattering, the same with one isotope of each element, and the same by relaxation times, which treat every collision as resisting the flow. Tunnelling between modes gives 82% of it, or 1.7 W/(m K), which is left out of the shares of the heat above. Our own correction for the longest sound waves, which phono3py's mesh samples poorly, gives 3% of the conductivity. In grains of 100 nm, whose walls scatter every phonon, it is 2.04 W/(m K), or 97% as much. That includes 1.7 W/(m K) of tunnelling, which was calculated again with the walls' scattering added to the modes' widths. Of the heat in those grains, tunnelling aside, half is carried below 29 cm⁻¹ and nine tenths below 54, and the lowest three branches carry 73%. Tunnelling isn't calculated again for the mean values without four-phonon scattering and with one isotope of each element, but is held at 1.7 W/(m K).", "By the fitted force constants, the lowest optical mode at Γ is 44 cm⁻¹, with 82% of its kinetic energy on Br and 15% on C; and the lowest mode of the waves that double the cell, at q = (1/2, 0, 0), is 28 cm⁻¹, with 86% of its kinetic energy on Br and 12% on C. Under 40 cm⁻¹ the fit can be off by tens of cm⁻¹, and can hide a weak instability. A mode can be low because its atoms are heavy, so these shares needn't show which atom is held most loosely.", "At 300 K its phonons are strongly damped. Heat then also shifts their frequencies, which is left out, and can change the value by a third or more. The widths and the four-phonon share may be too high, and the conductivity too low, since the crystal has stiff bonds, with phonons up to 3173 cm⁻¹, and where such bonds swing, as in a molecular ion, this method can overstate four-phonon scattering. Hydrogen's zero-point motion is large, and its effect on the force constants is left out. In our test, r²SCAN gave LiH 1.5 times its measured conductivity, and NaH 3 times a pressed pellet's.", "A separate calculation of its harmonic spectrum, by frozen waves, found no imaginary mode at its own wavevectors."]}, "run_times": {"this_property": ["Drawing of randomly displaced supercells: 4 s on 4 vCPUs (AMD EPYC).", "r²SCAN+rVV10 single point, 74 runs: from 5 s (108 atoms, 2 k-points) to 43 s (180 atoms, 4 k-points) on 16 vCPUs (Intel Xeon), summing to 16 min.", "r²SCAN DFPT permittivity and Born charges with their ground state (36 atoms, 36 k-points, further k-points of its own for the field's response): 31 s on 16 vCPUs (Intel Xeon).", "phono3py and FourPhonon, phonon Boltzmann transport with three-phonon scattering and randomly sampled four-phonon processes, after a fit of force constants to given forces (36 atoms, 175 three-phonon q-points): 11 min on 16 vCPUs (AMD EPYC).", "Together these used 7.4 vCPU-hours."]}}